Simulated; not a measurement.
{"formula": "Pt2ZnGa3", "space_group": "Pmc2_1", "property": "orbital make-up of the electronic states", "method": {"name": "r²SCAN, with Löwdin's projections of the states", "program": "our DFT code", "known_error": "In our tests on 61 crystals, our DFT code and VASP agreed within 0.05 eV on a centre and 1 point on a share nine times in ten, but another choice of orbitals often changes a share by 10 to 60% of itself, and typically moves a centre by 0.1 eV, or by 0.3 for an early metal's d and 0.7 for a metal's p."}, "notes": ["Our DFT code projects the states on free atoms' orbitals, made orthogonal by Löwdin's method, and our own script averages over energy, so counts and shares are approximate.", "A shell's centre is the mean energy of the middle 80% of its filled states, over all its element's atoms, and its marks are the means around their 10% and 90% points. Its count includes its share of the bonds, so a formally empty shell has one too.", "In our tests against measurement (in arXiv:1505.05245 and arXiv:2007.11150), r²SCAN put the d states of Zn and Cd 1.6 to 3.2 eV too high.", "Energies are from the Fermi level, and states are counted down to −12 eV, or −17 for Zn 3d, Ga 4s and Ga 4p. A shell may have gaps between its marks, so its centre is a mean and needn't be a level. Weight in a distant band can pull a mark far out, and the centre too.", "Densities of states are of both spins, and are converged to about 5%, except beside narrow peaks and in dips. Those at the Fermi level are averaged over about 0.1 eV, so beside a steep edge they take in its tail.", "The rest of the states lies in shells that aren't named, such as most elements' outer s, or in no orbital, as between the atoms. Most metals' empty p shells aren't projected on, so their neighbours' counts and shares take in part of that weight.", "These states are calculated without spin–orbit coupling, which would split Pt 5d."], "structure": {"cell": {"a": 3.92, "b": 8.286, "c": 5.712}, "sites": [["Pt", "2a", 0, 0.0854, 0], ["Pt", "2b", 0.5, 0.4024, 0.486], ["Zn", "2a", 0, 0.4192, 0.7994], ["Ga", "2a", 0, 0.219, 0.3954], ["Ga", "2b", 0.5, 0.0968, 0.68], ["Ga", "2b", 0.5, 0.2928, 0.0645]], "relaxed_in": "r²SCAN", "starting_structure": "a calculated one from the Alexandria database"}, "values": {"filled_shells": {"Pt 5d": {"electrons_per_atom": 9.0, "centre_eV": -4.23, "lower_mark_eV": -6.4, "upper_mark_eV": -2.5}, "Zn 3d": {"electrons_per_atom": 10.0, "centre_eV": -7.76, "lower_mark_eV": -8.2, "upper_mark_eV": -7.0}, "Ga 4s": {"electrons_per_atom": 1.1, "centre_eV": -7.28, "lower_mark_eV": -10.7, "upper_mark_eV": -1.9}, "Ga 4p": {"electrons_per_atom": 2.3, "centre_eV": -4.67, "lower_mark_eV": -9.2, "upper_mark_eV": -1.0}}, "states_at_the_fermi_level_per_eV_per_atom": 0.19, "mean_states_per_eV_per_atom_in_ranges_from_the_fermi_level": {"−1.5 to 0 eV": 0.26, "−0.3 to 0 eV": 0.18, "0 to 0.3 eV": 0.2, "0 to 1.5 eV": 0.26}, "shares_at_the_fermi_level_percent": {"Ga 4p": 44, "Pt 5d": 27, "Ga 4s": 12, "the rest": 16}, "states_at_the_fermi_level_per_eV_per_atom_of_its_element": {"Pt 5d": 0.15, "Zn 3d": 0.005, "Ga 4s": 0.046, "Ga 4p": 0.16}}, "ground_state": {"method": "r²SCAN", "program": "our DFT code", "energy_above_hull_meV_per_atom": 48, "magnetic_order": "none"}, "notes_on_the_results": {"notes": ["Within 1.5 eV of the Fermi level the density of states, per eV and atom and averaged over about 0.1 eV, is highest (0.36) at the lower end of that range. Within 1.5 eV of the Fermi level it is lowest (0.18) at −0.05 eV."]}, "run_times": {"this_property": ["Our DFT code, r²SCAN single point with density of states (12 atoms, 270 k-points, 1,632-point k-mesh for the density of states): 63 s on 16 vCPUs (AMD EPYC)."]}}